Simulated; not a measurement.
{"formula": "MnPdSi", "space_group": "Pnma", "property": "relaxed structure and formation energy", "method": {"name": "r²SCAN", "program": "dft", "known_error": "On magnetic metals in our tests, it missed measured formation enthalpies by 0.08 eV per atom and volumes by 2% on average. Its competing phases and elements may have used any of our builds. Put on one zero, their energies agreed within 0.13 meV per atom in nine of ten, but about one magnetic run in fifty ended in another state."}, "notes": ["A learned potential took the relaxation's first steps, and DFT finished it. No distortion of lower symmetry was looked for, except any that an order of spins or orbitals brings, so the crystal may be unstable against one.", "The hull is built from a list of measured and predicted phases of these elements, in the same method. Most of those were relaxed by a learned potential and then loosely by DFT, which in a few left the potential's cell as it was.", "In our tests the cohesive energies of 22 transition metals missed by 0.4 eV per atom on average, and a compound carries its elements' errors in proportion.", "The states at the Fermi level are averaged over about 0.1 eV.", "r²SCAN can give a metal moments that are too large, or that the real one lacks, and can choose the wrong order.", "r²SCAN's large moments on Mn made several metals' volumes over 5% too large in our tests."], "values": {"formation_energy_eV_per_atom": -0.517, "energy_above_hull_meV_per_atom": 10, "cohesive_energy_eV_per_atom": 4.52, "band_gap_eV": 0.0, "states_at_fermi_level_per_eV_per_atom": 0.32, "unenhanced_sommerfeld_coefficient_mJ_per_K2_per_mol_of_atoms": 0.74, "density_g_per_cm3": 7.42, "volume_Å3_per_atom": 14.14, "magnetic_order": "ferromagnetic", "kind_of_order_is_decided_in_this_method": true, "net_moment_μB_per_formula_unit": 3.26, "dimensions_of_bonding": 3, "is_polar": false, "nearest_neighbours_Å": {"Pd–Si": 2.35, "Mn–Si": 2.58}, "neighbours": {"Mn": "5 Si (1 at 2.58, 2 at 2.59 and 2 at 2.73 Å), 6 Pd at 2.83 to 3.00 Å and 2 Mn at 3.12 Å", "Pd": "4 Si (1 at 2.35, 2 at 2.41 and 1 at 2.50 Å), 2 Pd at 2.79 Å and 6 Mn at 2.83 to 3.00 Å [distorted cuboctahedron]", "Si": "4 Pd (1 at 2.35, 2 at 2.41 and 1 at 2.50 Å) and 5 Mn (1 at 2.58, 2 at 2.59 and 2 at 2.73 Å)"}, "shortest_distances_of_other_pairs_Å": {"Si–Si": 3.6}, "lowest_mixture_of_other_formulas": [{"formula": "Mn5Si3", "space_group": "P6_3/mcm", "share_of_atoms": 0.485, "formation_energy_eV_per_atom": -0.378, "structure_is_from": "the Materials Project"}, {"formula": "Pd2Si", "space_group": "P-62m", "share_of_atoms": 0.455, "formation_energy_eV_per_atom": -0.683, "structure_is_from": "the Materials Project"}, {"formula": "MnPd", "space_group": "P4/mmm", "share_of_atoms": 0.061, "formation_energy_eV_per_atom": -0.544, "structure_is_from": "the Materials Project"}], "energy_above_that_mixture_meV_per_atom": 10}, "structure": {"cell": {"a": 6.228, "b": 3.709, "c": 7.344}, "sites": [["Mn", "4c", 0.0311, 0.25, 0.169], ["Pd", "4c", 0.1493, 0.25, 0.5651], ["Si", "4c", 0.2542, 0.25, 0.8727]], "relaxed_in": "r²SCAN", "before_relaxation": {"source": "a calculated one from the Alexandria database", "space_group": "Pnma", "cell": {"a": 6.16, "b": 3.716, "c": 7.365}, "sites": [["Mn", "4c", 0.0317, 0.25, 0.1694], ["Pd", "4c", 0.1482, 0.25, 0.5658], ["Si", "4c", 0.2471, 0.25, 0.8745]]}}, "notes_on_the_results": {"notes": ["The formation energy is relative to antiferromagnetic δ-Mn (lower in r²SCAN than its usual form), fcc Pd (ferromagnetic in r²SCAN, unlike the real metal; the moments lower that metal by about 10 meV per Pd atom) and diamond Si.", "Learned potentials relaxed some other structures of this formula and put them higher, and DFT didn't calculate them. The nearest is in space group P-62m, and is estimated to lie about 140 meV per atom higher.", "The relaxed crystal is itself among the listed phases, one built by analogy with a form of MnNiSi."]}, "run_times": {"relaxation_and_ground_state": ["The learned potential PET-OMat, first guess at the structure, which DFT may not use (12 atoms): 7 s on 4 vCPUs (Intel Xeon).", "r²SCAN single point (12 atoms, 48 k-points, spin-polarised): 16 s on 4 vCPUs (AMD EPYC).", "r²SCAN single point, 16 runs (spin-polarised): from 9 s (12 atoms, 270 k-points, light settings) to 43 s (24 atoms, 270 k-points) on 16 vCPUs (AMD EPYC), summing to 5.5 min.", "r²SCAN relaxation, 4 runs (spin-polarised): from 17 s (12 atoms, 240 k-points, 6 steps) to 38 s (24 atoms, 112 k-points, 6 steps) on 16 vCPUs (AMD EPYC), summing to 1.7 min.", "r²SCAN single point with band energies (12 atoms, 500 k-points, bands at 246 k-points, spin-polarised): 30 s on 16 vCPUs (AMD EPYC).", "Together these used 2.1 vCPU-hours."]}}